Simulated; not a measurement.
{"formula": "InN", "space_group": "P6_3mc", "property": "a dopant's or impurity's charge states, levels and formation energy", "of": {"defect": "H on N's site"}, "series": ["Guests on N's site in InN (P6_3mc)", "H on N's site in different crystals"], "results": {"r²SCAN": {"method": {"name": "r²SCAN supercell at one k-point, searched from several starting structures in PBEsol, corrected for its size, and set against HSE06's band edges, with the energies of the states that are stable or nearly so from a larger supercell of 140 atoms at four k-points", "program": "VASP 6.6.1 for the supercells and the alignment of the band edges, and our DFT code for the host's permittivities, gap in HSE06 and competing phases, with our own scripts for the search, the relaxations and the size correction", "known_error": "As it's run here, against 16 measured levels of s and p elements on a site (12 in Si or Ge), this method was 0.09 eV off on average, or 7% of the gap (34% at worst), where guessing mid-gap is 31% off. That passed our mark. It gave no value for 2 more. For impurities of all sorts it missed our pass mark in Ge, since it lacked over a fifth of the levels and it often mistook the change from one guest to another: 29 levels were 24% of the gap off on average, and mostly too high. The tests of the method as it's run here weren't blind: the calculation, and our rules for which values count, were refined after results on those cases had been seen, though nothing was fitted to them. Formation energies were checked only for 8 interstitial 3d metals in Si, and were 0.43 eV (16%) from measured ones on average, and mostly too low.", "formation_energies": "They are VASP's, all lowered by 0.17 eV, which is our DFT code's difference from it on single points at a charge of +2, each with its own elements. That is because VASP's PAW files here are lighter."}, "values": {"host_band_gap_in_HSE06_eV": 0.68, "stable_charges": [2, 1, 0], "further_charges_may_be_stable": true, "transition_levels": [{"charges": "+2/+1", "rests_on": "a hydrogen-like model with r²SCAN's band mass", "above_valence_band_eV": 0.66, "below_conduction_band_eV": 0.02, "kind": "shallow donor"}, {"charges": "+1/0", "rests_on": "a hydrogen-like model with r²SCAN's band mass", "above_valence_band_eV": 0.67, "below_conduction_band_eV": 0.01, "kind": "shallow donor"}], "formation_energy_with_fermi_level_at_valence_band_top_eV": {"+2": -0.26, "+1": 0.4, "0": 1.07}, "formation_energy_with_fermi_level_in_mid_gap_eV": 0.42, "growth_for_these_energies": {"chemical_potentials_from_elements_at_0_K_eV": {"H": -0.71, "N": -0.2}, "in_equilibrium_with": ["H₂ gas at 1000 K and 1 bar", "elemental In"]}}, "bader_charges": {"method": "Bader's partition of r²SCAN's density in our DFT code, on VASP's structures and spins, in units of e. They are usually much smaller than formal charges.", "by_the_cell's_charge": {"+2": {"guest": -0.55, "atom_that_it_replaces": -1.56, "nearest_neighbours": [{"element": "In", "count": 4, "mean_charge": 1.47, "in_the_perfect_crystal": 1.56}]}}}, "second_code": {"method": "Our DFT code repeated the stable states in r²SCAN as single points on VASP's structures and spins, with its own PAW files and its own energies of the elements. It then searched each for a lower electronic state, with the spin free and the atoms held. The structures, the band edges, any change in a larger supercell and any hydrogen-like estimate are taken from the first calculation, so those aren't checked.", "formation_energy_from_the_elements_in_mid_gap": {"dft_eV": -0.1}, "search_by_charge": {"+2": "It found no state more than 0.05 eV lower."}}}, "HSE06": {"method": {"name": "HSE06 supercell at one k-point, with the atoms relaxed from where r²SCAN left them after a search in PBEsol, and corrected for its size, with r²SCAN's changes of energy in a larger supercell of 140 atoms at four k-points", "program": "Our DFT code, after the semilocal runs in VASP 6.6.1, with our own scripts for the search, the relaxations and the size correction", "known_error": "As it's run here, against 18 measured levels of s and p elements on a site (13 in Si or Ge), this method was 0.08 eV off on average, or 9% of the gap (36% at worst), and mostly too high, where guessing mid-gap is 32% off. That passed our mark. For impurities of all sorts it missed our pass mark in Ge, since it lacked over a fifth of the levels and it often mistook the change from one guest to another: 30 levels were 24% of the gap off on average, and mostly too high. The tests of the method as it's run here weren't blind: the calculation, and our rules for which values count, were refined after results on those cases had been seen, though nothing was fitted to them."}, "values": {"host_band_gap_eV": 0.68, "stable_charges": [2, 1, 0], "further_charges_may_be_stable": true, "transition_levels": [{"charges": "+2/+1", "rests_on": "a hydrogen-like model with r²SCAN's band mass", "above_valence_band_eV": 0.66, "below_conduction_band_eV": 0.02, "kind": "shallow donor"}, {"charges": "+1/0", "rests_on": "a hydrogen-like model with r²SCAN's band mass", "above_valence_band_eV": 0.68, "below_conduction_band_eV": 0.0, "kind": "shallow donor"}]}}, "DD-RSH-CAM": {"method": {"name": "DD-RSH-CAM supercell at one k-point, with the atoms relaxed from where r²SCAN left them after a search in PBEsol, and corrected for its size, with r²SCAN's changes of energy in a larger supercell of 140 atoms at four k-points", "program": "Our DFT code, after the semilocal runs in VASP 6.6.1, with our own scripts for the search, the relaxations and the size correction", "known_error": "As it's run here, against 16 measured levels of s and p elements on a site (13 in Si or Ge), this method was 0.10 eV off on average, or 10% of the gap (42% at worst), and mostly too high, where guessing mid-gap is 31% off. That passed our mark. It gave no value for 2 more. For impurities of all sorts it missed our pass mark in Ge, since it lacked over a fifth of the levels and it often mistook the change from one guest to another: 30 levels were 23% of the gap off on average, and mostly too high. The tests of the method as it's run here weren't blind: the calculation, and our rules for which values count, were refined after results on those cases had been seen, though nothing was fitted to them."}, "values": {"host_band_gap_eV": 0.68, "stable_charges": [2, 1, 0], "further_charges_may_be_stable": true, "transition_levels": [{"charges": "+2/+1", "rests_on": "a hydrogen-like model with r²SCAN's band mass", "above_valence_band_eV": 0.66, "below_conduction_band_eV": 0.02, "kind": "shallow donor"}, {"charges": "+1/0", "rests_on": "a hydrogen-like model with r²SCAN's band mass", "above_valence_band_eV": 0.68, "below_conduction_band_eV": 0.0, "kind": "shallow donor"}]}}}, "formation_energy_from_the_elements_in_mid_gap": {"about": "The guest comes from its element at 0 K, and any atom that it replaces returns to its own, so no compound limits their chemical potentials. The Fermi level is in the middle of HSE06's gap, and each method has its own lowest charge there. The elements have r²SCAN's structures and magnetic orders in each method, but for weak moments and moves worth under 0.05 eV, and any change that r²SCAN found in a larger supercell is added in each. Unless it's noted otherwise, the r²SCAN and rev-vdW-DF2 values are VASP's, shifted by our DFT code's difference from it on single points in r²SCAN. The HSE06 value comes from the same code and supercells as its levels, with no dispersion forces. The rev-vdW-DF2 value comes from single points in VASP on r²SCAN's structures and spins, at each charge within 0.5 eV of the lowest in r²SCAN. HSE06's and rev-vdW-DF2's formation energies haven't been checked against measurements.", "r²SCAN": {"program": "VASP, shifted towards our DFT code", "charge": 2, "energy_eV": -0.1}, "HSE06": {"program": "our DFT code", "charge": 2, "energy_eV": -0.28, "by_charge_with_fermi_level_at_valence_band_top_eV": {"+2": -0.96}}, "rev-vdW-DF2": {"program": "VASP, shifted towards our DFT code", "charge": 2, "energy_eV": -0.09}, "agreement": {"on_the_sign": "too near zero to tell", "spread_eV": 0.19, "spread_as_percent_of_the_mean_size": 121}}, "explaining_quantities": {"about": "These are for the first supercell, and the charges that came out stable, except those whose energy is only an estimate. Each functional relaxes from the last one's structure, and stops once it's predicted to gain under 8 meV more (16 in r²SCAN, after its first step), so distances may be a few hundredths of an Å off its own minimum, or still the last one's. One k-point can split bonds that should be equal, by as much as 6% for a soft centre in a narrow gap, and so a splitting of that size doesn't show a real distortion. A guest's move off its site may be false too. Orbitals are Kohn–Sham ones at the supercell's one k-point, which misses the band edges, and count from that functional's own valence-band top with no correction for the cell's charge, so they aren't transition levels. The nearest atoms needn't all be bonded.", "host_band_edges_on_r²SCAN's_structure_with_the_mean_potentials_aligned": {"r²SCAN": {"valence_band_top_eV": 0.0, "conduction_band_bottom_eV": 0.08}, "HSE06": {"valence_band_top_eV": -0.49, "conduction_band_bottom_eV": 0.19}}, "host_static_permittivity_in_HSE06_principal_values": [12.0, 12.0, 13.5], "r²SCAN": {"moments_and_shares": "within VASP's atomic spheres", "nearest_atoms_of_the_replaced_atom_Å": {"In": [2.16, 2.16, 2.16, 2.17]}, "by_charge": {"+2": {"nearest_atoms_Å": {"In": [2.28, 2.35, 2.38, 2.47]}, "guest_off_its_site_Å": 0.07, "largest_move_of_a_host_atom_Å": 0.24, "the_cell's_moment_μB": 0, "highest_filled_orbital": {"eV": -0.2, "percent_on_the_guest": 0}, "lowest_empty_orbital": {"eV": 1.23, "percent_on_the_guest": 1}}}}, "HSE06": {"moments_and_shares": "Hirshfeld's and Voronoi's, in our DFT code", "nearest_atoms_of_the_replaced_atom_Å": {"In": [2.16, 2.16, 2.16, 2.17]}, "by_charge": {"+2": {"nearest_atoms_Å": {"In": [2.25, 2.34, 2.37, 2.51]}, "guest_off_its_site_Å": 0.09, "largest_move_of_a_host_atom_Å": 0.27, "the_cell's_moment_μB": 0, "highest_filled_orbital": {"eV": -0.26, "percent_on_the_guest": 0}, "lowest_empty_orbital": {"eV": 1.85, "percent_on_the_guest": 3}}}}, "DD-RSH-CAM": {"moments_and_shares": "Hirshfeld's and Voronoi's, in our DFT code", "nearest_atoms_of_the_replaced_atom_Å": {"In": [2.16, 2.16, 2.16, 2.17]}, "by_charge": {"+2": {"nearest_atoms_Å": {"In": [2.26, 2.34, 2.37, 2.51]}, "guest_off_its_site_Å": 0.08, "largest_move_of_a_host_atom_Å": 0.27, "the_cell's_moment_μB": 0, "highest_filled_orbital": {"eV": -0.28, "percent_on_the_guest": 0}, "lowest_empty_orbital": {"eV": 2.02, "percent_on_the_guest": 3}}}}}, "structure": {"host": {"relaxed_in": "r²SCAN", "relaxed_by": "our DFT code", "cell": {"a": 3.547, "c": 5.722}, "sites": [["In", "2b", "1/3", "2/3", 0], ["N", "2b", "1/3", "2/3", 0.3794]], "starting_structure": "a measured one from the Crystallography Open Database"}, "defect_in_r²SCAN": {"supercell_vectors_Å": [[10.642, 0.0, 0.0], [5.321, 9.217, 0.0], [0.0, 0.0, 11.444]], "the_16_nearest_atoms_from_the_guest_by_charge_Å": {"+2": [["In", -1.88, -1.08, 0.69], ["In", 1.97, -1.09, 0.69], ["In", 0.03, 2.27, 0.7], ["In", 0.04, 0.03, -2.47], ["N", -1.73, -0.99, 2.8], ["N", 1.8, -0.99, 2.81], ["N", 0.03, 2.07, 2.81], ["N", -1.72, -3.05, -0.07], ["N", -3.51, 0.05, -0.07], ["In", 0.03, 0.03, 3.53], ["N", -1.75, -1.0, -2.91], ["N", 1.8, -3.05, -0.07], ["N", -1.75, 3.1, -0.07], ["N", 1.82, -1.0, -2.9], ["N", 0.04, 2.09, -2.9], ["N", 3.58, 0.05, -0.07]]}}}, "notes": {"on all the methods": ["Charges from +2 to 0 were calculated, in a supercell of 72 atoms whose images lie 10.6 Å apart. There, at one mean-value k-point, away from Γ, VASP relaxed 15 defect structures with PBEsol, and then, with r²SCAN, the best at each charge that the defect held. A relaxation stops, often at its first step in the second functional, once it is predicted to gain under 4 meV more in the first or 8 meV in the second (16 after its first step), and that gain is counted. One that runs out of steps may have up to 50 meV left. The size correction (after Kumagai and Oba) uses a static permittivity of 12.0 to 13.5 by axis, from our DFT code's perturbation theory with HSE06. That permittivity may not be converged. Of the structures in PBEsol, 4 began from random distortions, at a charge of +2. Where PBEsol left other forms near the best there, the lowest few were relaxed in r²SCAN too. That stage found no clearly lower state that is counted.", "No run was made at a negative charge, since the search stops where PBEsol shows no level of the defect's own for more electrons, so such a state isn't ruled out.", "With so narrow a gap in r²SCAN the bands are far from parabolic, so the band mass is rough, and so is a shallow level's depth.", "Only the nearest neighbours are listed, so longer bonds may be left out.", "Every value leaves out spin–orbit coupling.", "The host was relaxed with its symmetry kept. On a coarser k-mesh that both codes took, VASP's gap with the supercell's PAW files differs from our DFT code's in HSE06 by −0.010 eV (−1.4%), and in DD-RSH-CAM by +0.002 eV (+0.3%).", "DD-RSH-CAM's share of exact exchange comes from the electronic permittivity in HSE06, since r²SCAN nearly closes the gap, and wasn't made self-consistent. Fitted to the screening in the random-phase approximation on r²SCAN's bands, its inverse range is 1.35 Å⁻¹.", "The search can still miss a lower structure. In 91 settled defects of a random sample, twelve further random starting structures at each charge that they held lowered the least energy at some Fermi level by over 0.1 eV in 11, in r²SCAN's first supercell. The median of those falls was 0.4 eV (17% of the gap), and the largest 1.9 eV. Counting unstable charges too, 27 of 424 states fell by over 0.1 eV. This record's values include no such further random structures.", "To scale any error here, 0.1 eV is 15% of this crystal's gap in HSE06. The tests and other runs of ours that the methods' notes cite mostly used earlier builds of the programs."], "on r²SCAN": ["Aligned by the mean electrostatic potential, HSE06's valence-band top lies 0.49 eV below r²SCAN's, and its conduction-band bottom 0.11 eV above r²SCAN's, whose gap is 0.08 eV with the supercell's settings. Unless it is said below, a deep level stays put while those edges move, so its depth changes by that edge's shift.", "With r²SCAN, VASP also relaxed the states that are stable or nearly so in a larger supercell, of 140 atoms whose images lie 13.6 Å apart, and corrected them likewise. That changed their energies by +0.01 eV at +2. In that cell they and the perfect crystal were last relaxed with four k-points in place of one, which by itself changed their energies by up to 0.02 eV. The results include those changes, while the structures are the first cell's. Any other charge takes the change of the nearest one that was repeated. Counting from the valence-band top, the first cell alone gave (+2/+1) shallow, about 0.021 eV from the conduction-band bottom by a hydrogen-like model; (+1/0) shallow, under 0.01 eV from the conduction-band bottom by a hydrogen-like model.", "The level (+2/+1) is shallow: no deeper state of its electron was found by a search that began in PBEsol, and a hydrogen-like model with a calculated band mass of 0.062 free-electron masses binds it by roughly 0.021 eV. The level (+1/0) is shallow: no deeper state of its electron was found by a search that began in PBEsol, and a hydrogen-like model with a calculated band mass of 0.062 free-electron masses binds it by under 0.01 eV.", "At a charge of +2, it has 4 In at 2.28 to 2.47 Å, where N had 4 In at 2.16 Å.", "By these energies the crystal can't form from N₂ at 1000 K and 1 bar (−1.03 eV for N), so the growth that needs the least of that gas is taken, whether or not it is the best.", "With the Fermi level less than 0.13 eV above the valence-band top its energy is below zero, so it would form until it had pushed the Fermi level back.", "The chemical potentials rest on energies at 0 K in r²SCAN, by our DFT code, of the elements, the host and any competing phases, each relaxed within its symmetry and searched for lower magnetic states in small cells. Those phases were picked from lists of known and predicted crystals by earlier calculations and learned potentials' estimates, so one may have been missed. Unmeasured cells that seem to be only the host with a little of the guest weren't counted."], "on HSE06": ["Our DFT code then relaxed the perfect cell and two of the defect's structures in HSE06, on the same lattice. The perfect cell's atoms hardly moved. The valence-band top and the gap of 0.68 eV are HSE06's by our DFT code for the crystal's own cell, whose atoms were relaxed likewise, but on a k-mesh and with its symmetry kept. That hardly changed the gap.", "At each structure's end our DFT code searched for a lower electronic state, with the net spin free. The atoms were held in that search, so it can miss a state that is lower only once they have moved. For the states that count it found none more than 0.03 eV lower.", "With r²SCAN, VASP also relaxed the states that are stable or nearly so in a larger supercell, of 140 atoms whose images lie 13.6 Å apart, and corrected them likewise. That changed their energies by +0.01 eV at +2. In that cell they and the perfect crystal were last relaxed with four k-points in place of one, which by itself changed their energies by up to 0.02 eV. HSE06 wasn't run in that cell, and its energies at those charges are given the same changes. Any other charge takes the change of the nearest one that was repeated.", "As the Fermi level rises through the gap, the defect's charge goes from +2 to +1, then 0. (+2/+1) is shallow: no deeper state of its electron was found, and a hydrogen-like model with a calculated band mass of 0.062 free-electron masses binds it by roughly 0.021 eV. (+1/0) is shallow: no deeper state of its electron was found, and a hydrogen-like model with a calculated band mass of 0.062 free-electron masses binds it by under 0.01 eV. No negative state was found to be stable in the gap.", "Counting from the valence-band top, the study from r²SCAN's energies, in the same gap, has (+2/+1) shallow, about 0.021 eV from the conduction-band bottom by a hydrogen-like model; (+1/0) shallow, under 0.01 eV from the conduction-band bottom by a hydrogen-like model.", "At a charge of +2, it has 4 In at 2.25 to 2.51 Å, where N had 4 In at 2.16 Å.", "In HSE06 some of the charge is in a band at a charge of +1, so that state is left out.", "The defect's own relaxation in HSE06 gained 0.01 eV at +2.", "These further numbers aren't settled. A state at a charge of +1 isn't counted, since some of the charge is in a band. If it is counted, then by HSE06's own states, at +2 and +1, (+2/+1) lies 0.76 eV inside the conduction band. The energy of so spread an electron depends on the cell. At its one k-point, the perfect crystal's lowest empty level lies 1.30 eV above the conduction-band bottom, and the electron gains up to 0.12 eV by exchange with itself.", "A shallow level's depth isn't the hybrid's own, since the model takes the mass and permittivity that the study in r²SCAN used."], "on DD-RSH-CAM": ["Our DFT code then relaxed the perfect cell and two of the defect's structures in DD-RSH-CAM, on the same lattice. The perfect cell's atoms hardly moved. The valence-band top and the gap of 0.68 eV are DD-RSH-CAM's by our DFT code for the crystal's own cell, whose atoms were relaxed likewise, but on a k-mesh and with its symmetry kept. That hardly changed the gap. DD-RSH-CAM's share of exact exchange falls from 100% at short range to 14% at long range, which is the inverse of the crystal's electronic permittivity, and is half way between at 0.4 Å.", "At each structure's end our DFT code searched for a lower electronic state, with the net spin free. The atoms were held in that search, so it can miss a state that is lower only once they have moved. For the states that count it found none more than 0.03 eV lower.", "With r²SCAN, VASP also relaxed the states that are stable or nearly so in a larger supercell, of 140 atoms whose images lie 13.6 Å apart, and corrected them likewise. That changed their energies by +0.01 eV at +2. In that cell they and the perfect crystal were last relaxed with four k-points in place of one, which by itself changed their energies by up to 0.02 eV. DD-RSH-CAM wasn't run in that cell, and its energies at those charges are given the same changes. Any other charge takes the change of the nearest one that was repeated.", "As the Fermi level rises through the gap, the defect's charge goes from +2 to +1, then 0. (+2/+1) is shallow: no deeper state of its electron was found, and a hydrogen-like model with a calculated band mass of 0.062 free-electron masses binds it by roughly 0.021 eV. (+1/0) is shallow: no deeper state of its electron was found, and a hydrogen-like model with a calculated band mass of 0.062 free-electron masses binds it by under 0.01 eV. No negative state was found to be stable in the gap.", "Counting from the valence-band top, the study from r²SCAN's energies, in HSE06's gap of 0.7 eV, has (+2/+1) shallow, about 0.021 eV from the conduction-band bottom by a hydrogen-like model; (+1/0) shallow, under 0.01 eV from the conduction-band bottom by a hydrogen-like model.", "At a charge of +2, it has 4 In at 2.26 to 2.51 Å, where N had 4 In at 2.16 Å.", "In DD-RSH-CAM some of the charge is in a band at a charge of +1, so that state is left out.", "The defect's own relaxation in DD-RSH-CAM gained 0.01 eV at +2.", "These further numbers aren't settled. A state at a charge of +1 isn't counted, since some of the charge is in a band. If it is counted, then by DD-RSH-CAM's own states, at +2 and +1, (+2/+1) lies 0.79 eV inside the conduction band. The energy of so spread an electron depends on the cell. At its one k-point, the perfect crystal's lowest empty level lies 1.47 eV above the conduction-band bottom, and the electron gains up to 0.24 eV by exchange with itself.", "A shallow level's depth isn't the hybrid's own, since the model takes the mass and permittivity that the study in r²SCAN used."]}, "run_times": ["HSE06 single point, with a search for lower states, in our DFT code (72 atoms): 370 s on 8 vCPUs (AMD EPYC).", "HSE06 relaxation, with a search for lower states, in our DFT code, 3 runs (72 atoms): 177 to 568 s each on 8 vCPUs (AMD EPYC).", "HSE06 band edges of the host in our DFT code (4 atoms): 7 s on 16 vCPUs (AMD EPYC).", "HSE06 relaxation of the host's own cell in our DFT code (4 atoms): 11 s on 8 vCPUs (AMD EPYC).", "DD-RSH-CAM single point, with a search for lower states, in our DFT code (72 atoms): 1,357 s on 8 vCPUs (Intel Xeon).", "DD-RSH-CAM relaxation, with a search for lower states, in our DFT code, 3 runs (72 atoms): 255 to 1,238 s each on 8 vCPUs (AMD EPYC).", "DD-RSH-CAM band edges of the host in our DFT code, 2 runs (4 atoms): 10 to 19 s each on 16 vCPUs (AMD EPYC, Intel Xeon).", "DD-RSH-CAM relaxation of the host's own cell in our DFT code (4 atoms): 12 s on 8 vCPUs (AMD EPYC).", "HSE06 single point of a reference in our DFT code, 2 runs (2 atoms): 5 to 8 s each on 8 vCPUs (AMD EPYC).", "r²SCAN single point, with a search for lower states, in our DFT code, 2 runs (72 atoms): 64 to 68 s each on 8 vCPUs (AMD EPYC, Intel Xeon).", "r²SCAN single point of a reference in our DFT code, 2 runs (2 atoms): 3 to 4 s each on 8 vCPUs (AMD EPYC)."]}